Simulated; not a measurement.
{"material": "Pd5InSe", "space_group": "P4/mmm (123)", "method": "Plane-wave PAW DFT in our DFT code, on a perfect, fully ordered crystal, which may really be disordered, or stable only at another pressure or temperature. The main method, r²SCAN, relaxed it at 0 K within its space group, and searched its primitive cell for a lower electronic or magnetic state. Its Fermi surface is in r²SCAN, PBEsol, LAK (the meta-GGA of Lebeda, Aschebrock and Kümmel), HSE06 and r²SCAN with spin–orbit coupling, all from that structure and any moments, with no further search. Spin–orbit coupling is left out unless it's named. The interpolated bands were cut into sheets at a row of energies, for a thermal mean at 295 K, and Chambers's formula was summed over the electrons' semiclassical orbits on them, without magnetic breakdown. Except in any section on phonons, the scattering isn't calculated. Every state is assumed to have either the same mean free path λ or the same relaxation time, whose size then cancels from the weak-field Hall coefficient. In r²SCAN with spin–orbit coupling the sheets are the program's coarser ones, since the run with the usual ones failed. The Hall tensors for assumed scattering in r²SCAN with spin–orbit coupling, at 295 K, and any bands' parts of them, come instead from further runs, in which our own code summed the weak-field limit of Chambers's formula over the sheets' triangles, with no orbits. Those sheets were cut at the usual accuracy, though in r²SCAN with spin–orbit coupling without the program's optional refinement.", "definitions": "The Hall tensor R is that of E = (R B) × J, and is negative for electrons. Its mean is a third of its trace. The Hall density is 1/|eR|, from that mean, and counts the carriers only for a single round pocket. ρλ is the resistivity times an equal path, and its mean is that of the mean conductivity. The Hall mobility is the size of the mean R over the mean resistivity, so in an anisotropic metal it mixes directions. It's left out where the anisotropy is extreme, or puts it above the mobility for every choice of axes. The ballistic conductance is per area of the named plane. x lies along a, y in the plane of a and b, and z at right angles to both.", "tests": "Our tests, as shares of a Hall tensor's largest component (or of 0.5e-10 m³/C, if that is more), for assumed scattering: in the main method, finer meshes and sheets moved about 4,000 metals' tensors at 0 K by a median 0.3%, about one in 100 by over 10%, and the worst by 56%. Our own sum over the triangles stands in for the orbits where the usual sheets failed, where ρλ differs over tenfold between directions, or where the tensors at 0 and 295 K lie very far apart. In PBEsol, VASP with BoltzTraP2 repeated 131 cells of up to 8 atoms within a median 2.5% for equal paths and 5% for equal times, though a tenth were over about 20% off, and the worst 73%. The finer settings moved the mean transverse magnetoresistance at 100 T nm by a median 0.3% of itself and up to 20%, where it's over 0.001%. HSE06's k-mesh is twice as coarse as the others', and neither it nor the phonons' meshes were tested.", "lab_check": "Our Hall coefficients missed their lab check, which was fixed beforehand for equal paths. In 15 nonmagnetic compounds at room temperature, two of them silicides and none an aluminide, the main method's differed from the measured ones by a median 59%, with one sign wrong, and 5 of 14 elements' signs were wrong too. For equal times the compounds' differed by 57%, with no sign wrong. With the phonons' own scattering they differed by 39%, with no sign wrong, in the 14 that gave a value. Most of the measurements are of films or were read off figures, and three doubtful ones were left out. Other studies of three of our worst misses, which we looked for only afterwards, differ from those used by up to tenfold and lie nearer to ours, so these figures may overstate our errors up to twofold.", "series": ["Crystals in P4/mmm with 1+4 Pd, 1 Se and 1 X in the primitive cell: Hall coefficients", "Crystals in P4/mmm with 1 In, 1+4 Pd and 1 X in the primitive cell: Hall coefficients"], "with_the_phonons'_scattering": "Its phonons weren't calculated, so its stability is unchecked too.", "Hall_coefficient_at_295_K_for_assumed_scattering_1e-10_m3_C": {"r²SCAN": {"equal_mean_free_paths": {"field along a": -5.61, "field along c": -4.33, "mean": -5.19}, "equal_relaxation_times": {"field along a": -0.835, "field along c": -2.46, "mean": -1.38}}, "PBEsol": {"equal_mean_free_paths": {"field along a": -3.3, "field along c": -5.17, "mean": -3.92}, "equal_relaxation_times": {"field along a": 0.807, "field along c": -3.12, "mean": -0.5}}, "LAK": {"equal_mean_free_paths": {"field along a": -8.78, "field along c": -0.69, "mean": -6.08}, "equal_relaxation_times": {"field along a": -4.05, "field along c": -1.02, "mean": -3.04}}, "HSE06": {"equal_mean_free_paths": {"field along a": -9.08, "field along c": 0.74, "mean": -5.81}, "equal_relaxation_times": {"field along a": -4.81, "field along c": -0.833, "mean": -3.48}}, "r²SCAN with spin–orbit coupling": {"equal_mean_free_paths": {"field along a": -5.52, "field along c": -4.25, "mean": -5.1}, "equal_relaxation_times": {"field along a": -0.519, "field along c": -2.28, "mean": -1.1}}}, "its_mean_for_equal_paths": {"sign": "All 5 methods with a value have it negative, though they share that assumption.", "range_across_methods_1e-10_m3_C": 2.16, "as_percent_of_their_mean_size": 41.0}, "from_that_mean": {"r²SCAN": {"sign": "as of electrons", "Hall_density_1e22_per_cm3": 1.2, "Hall_density_per_atom": 0.199, "Hall_mobility_for_each_nm_of_path_cm2_V_s": 2.73}, "PBEsol": {"sign": "as of electrons", "Hall_density_1e22_per_cm3": 1.59, "Hall_density_per_atom": 0.263, "Hall_mobility_for_each_nm_of_path_cm2_V_s": 2.18}, "LAK": {"sign": "as of electrons", "Hall_density_1e22_per_cm3": 1.03, "Hall_density_per_atom": 0.17, "Hall_mobility_for_each_nm_of_path_cm2_V_s": 2.81}, "HSE06": {"sign": "as of electrons", "Hall_density_1e22_per_cm3": 1.07, "Hall_density_per_atom": 0.178, "Hall_mobility_for_each_nm_of_path_cm2_V_s": 2.63}, "r²SCAN with spin–orbit coupling": {"sign": "as of electrons", "Hall_density_1e22_per_cm3": 1.22, "Hall_density_per_atom": 0.203, "Hall_mobility_for_each_nm_of_path_cm2_V_s": 2.66}}, "by_band_in_r²SCAN_for_equal_paths": {"about": "The bands near the Fermi level, upwards in energy, but for those with next to no part. Two that a screw axis sticks together on a face of the zone count as one.", "bands": [{"percent_of_the_conductivity": 0.1, "part_of_the_mean_Hall_coefficient_1e-10_m3_C": 0.072}, {"percent_of_the_conductivity": 94.0, "part_of_the_mean_Hall_coefficient_1e-10_m3_C": -3.54}, {"percent_of_the_conductivity": 5.9, "part_of_the_mean_Hall_coefficient_1e-10_m3_C": -1.72}]}, "magnetoresistance": {"about": "The rise of the resistivity in a field, in % and to no finer than 0.001, for equal paths. It depends only on the field times the path. A mean is over fields and currents along x, y and z. These values have no lab check.", "transverse_mean": {"r²SCAN": {"100 T nm": 1.4, "1000 T nm": 40.0}, "PBEsol": {"100 T nm": 1.3, "1000 T nm": 37.0}, "LAK": {"100 T nm": 1.5, "1000 T nm": 41.0}, "HSE06": {"100 T nm": 1.3, "1000 T nm": 38.0}, "r²SCAN with spin–orbit coupling": {"100 T nm": 1.4, "1000 T nm": 39.0}}, "longitudinal_mean": {"r²SCAN": {"100 T nm": 0.77, "1000 T nm": 17.0}, "PBEsol": {"100 T nm": 0.74, "1000 T nm": 17.0}, "LAK": {"100 T nm": 0.47, "1000 T nm": 12.0}, "HSE06": {"100 T nm": 0.4, "1000 T nm": 12.0}, "r²SCAN with spin–orbit coupling": {"100 T nm": 0.74, "1000 T nm": 16.0}}, "in_r²SCAN_at_100_T_nm": {"field along x": {"current along x": 0.71, "current along y": 1.3, "current along z": 1.9}, "field along y": {"current along x": 1.3, "current along y": 0.71, "current along z": 1.9}, "field along z": {"current along x": 1.0, "current along y": 1.0, "current along z": 0.89}}}, "Fermi_surface": {"r²SCAN": {"rho_lambda_1e-16_ohm_m2": {"along a": 19.3, "along c": 18.5, "mean": 19.0}, "mean_speed_1e5_m_s": 4.43, "ballistic_conductance_1e15_S_m2": {"(001)": 0.376, "(100)": 0.357, "(110)": 0.402, "(101)": 0.389, "(111)": 0.404}}, "PBEsol": {"rho_lambda_1e-16_ohm_m2": {"along a": 18.4, "along c": 17.2, "mean": 18.0}, "mean_speed_1e5_m_s": 4.57, "ballistic_conductance_1e15_S_m2": {"(001)": 0.412, "(100)": 0.382, "(110)": 0.422, "(101)": 0.412, "(111)": 0.42}}, "LAK": {"rho_lambda_1e-16_ohm_m2": {"along a": 21.4, "along c": 22.2, "mean": 21.6}, "mean_speed_1e5_m_s": 4.41, "ballistic_conductance_1e15_S_m2": {"(001)": 0.307, "(100)": 0.311, "(110)": 0.356, "(101)": 0.339, "(111)": 0.365}}, "HSE06": {"rho_lambda_1e-16_ohm_m2": {"along a": 21.5, "along c": 23.5, "mean": 22.1}, "mean_speed_1e5_m_s": 5.34, "ballistic_conductance_1e15_S_m2": {"(001)": 0.291, "(100)": 0.308, "(110)": 0.35, "(101)": 0.332, "(111)": 0.36}}, "r²SCAN with spin–orbit coupling": {"rho_lambda_1e-16_ohm_m2": {"along a": 19.5, "along c": 18.6, "mean": 19.2}, "mean_speed_1e5_m_s": 4.35, "ballistic_conductance_1e15_S_m2": {"(001)": 0.373, "(100)": 0.354, "(110)": 0.398, "(101)": 0.386, "(111)": 0.4}}}, "at_0_K": {"Hall_coefficient_1e-10_m3_C": {"r²SCAN": {"equal_mean_free_paths": {"field along a": -5.57, "field along c": -5.74, "mean": -5.63}, "equal_relaxation_times": {"field along a": -0.849, "field along c": -2.64, "mean": -1.44}}}, "largest_change_of_a_component_with_finer_meshes_and_sheets_in_r²SCAN": {"equal_mean_free_paths": {"1e-10_m3_C": 0.009, "percent_of_the_largest_component": 0.2}, "equal_relaxation_times": {"1e-10_m3_C": 0.008, "percent_of_the_largest_component": 0.3}}}, "second_code": {"method": "VASP 6.6.1's PBEsol bands on the same structure, interpolated by BoltzTraP2 and summed at 295 K by our own code. That interpolation converges slowly where bands cross, so its values on a coarser mesh are given too.", "Hall_coefficient_1e-10_m3_C_from_3864_distinct_k_points": {"equal_mean_free_paths": {"field along a": -3.0, "field along c": -5.12, "mean": -3.71}, "equal_relaxation_times": {"field along a": 1.24, "field along c": -3.17, "mean": -0.232}}, "Hall_coefficient_1e-10_m3_C_from_1710_distinct_k_points": {"equal_mean_free_paths": {"field along a": -3.02, "field along c": -5.07, "mean": -3.71}, "equal_relaxation_times": {"field along a": 1.25, "field along c": -3.23, "mean": -0.246}}, "largest_difference_from_dft's_PBEsol_as_percent_of_its_largest_component": {"equal_mean_free_paths": 5.8, "equal_relaxation_times": 14.0}}, "copper_calculated_likewise": {"Hall_coefficient_at_295_K_1e-10_m3_C": {"with_the_phonons'_scattering": {"r²SCAN": -0.399, "PBEsol": -0.389, "RPBE": -0.477}, "equal_mean_free_paths": {"r²SCAN": -0.357, "PBEsol": -0.358, "LAK": -0.35, "HSE06": -0.375}, "equal_relaxation_times": {"r²SCAN": -0.452, "PBEsol": -0.453, "LAK": -0.444, "HSE06": -0.472}}, "transverse_magnetoresistance_at_100_T_nm_percent": {"r²SCAN": 0.027, "PBEsol": 0.027, "LAK": 0.027, "HSE06": 0.028}}, "structure_in_r²SCAN": {"conventional_cell": {"lengths_A": [4.0487, 4.0487, 7.066], "angles_deg": [90.0, 90.0, 90.0]}, "primitive_vectors_A": [[4.0487, 0.0, 0.0], [0.0, 4.0487, 0.0], [0.0, 0.0, 7.066]], "fractional_sites": [["Pd", 0.0, 0.0, 0.0], ["Pd", 0.0, 0.5, 0.2788], ["Pd", 0.5, 0.0, 0.2788], ["Pd", 0.0, 0.5, 0.7212], ["Pd", 0.5, 0.0, 0.7212], ["In", 0.5, 0.5, 0.0], ["Se", 0.0, 0.0, 0.5]]}, "run_times": ["r²SCAN relaxation of the crystal, with a search for lower electronic states, in our DFT code (7 atoms): 126 s on 32 vCPUs (Intel Xeon).", "r²SCAN Fermi sheets at 295 K, with their orbits in a magnetic field, in our DFT code (7 atoms): 513 s on 16 vCPUs (AMD EPYC 9755).", "r²SCAN Fermi sheets at 0 K, with their orbits in a magnetic field, in our DFT code, 2 runs (7 atoms): 27 to 67 s each on 16 vCPUs (Intel Xeon).", "PBEsol Fermi sheets at 295 K, with their orbits in a magnetic field, in our DFT code (7 atoms): 264 s on 16 vCPUs (Intel Xeon).", "LAK Fermi sheets at 295 K, with their orbits in a magnetic field, in our DFT code (7 atoms): 150 s on 16 vCPUs (Intel Xeon).", "HSE06 Fermi sheets at 295 K, with their orbits in a magnetic field, in our DFT code (7 atoms): 153 s on 16 vCPUs (Intel Xeon).", "r²SCAN with spin–orbit coupling Fermi sheets at 295 K, with their orbits in a magnetic field, in our DFT code, in which at least one calculation stopped for want of memory: 157 s on 16 vCPUs (Intel Xeon).", "r²SCAN with spin–orbit coupling Fermi sheets at 295 K, with their orbits in a magnetic field, in our DFT code (7 atoms): 58 s on 16 vCPUs (AMD EPYC).", "r²SCAN with spin–orbit coupling Fermi sheets at 295 K, for the sum over their triangles, in our DFT code (7 atoms): 57 s on 16 vCPUs (AMD EPYC)."]}